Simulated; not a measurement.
{"formula": "Na3Cr2NpSe6", "space_group": "C2/m", "property": "Mössbauer parameters", "of": {"nucleus": "237Np"}, "method": {"name": "r²SCAN", "program": "dft", "known_error": "In our tests its isomer shifts missed 6 measured ones by 6 mm/s on average, of a range of 92."}, "notes": ["The parameters are for atoms at rest. They are calculated with harder PAW data than usual. Velocities are for the γ ray of 59.54 keV. The coupling is eQVzz, for the ground level's tabulated quadrupole moment Q of +3886 mb (Stone, IAEA, INDC(NDS)-0833, 2021).", "The isomer shift is against NpAl₂, from the density at the nucleus by a straight line that is fitted to the measured shifts of 6 sites. So few sites, of which only one is in a metal, make the known error itself unsure. The one of Np(VI) was missed by 16 mm/s when it was left out of the fit. We haven't compared this nucleus's calculated couplings with measured ones.", "Spin–orbit coupling is left out, which can move the gradients at and beside Np. In our tests it moved some heavy elements' by next to nothing, and Bi's in Bi₂Se₃ by over half.", "The gradients are those of the magnetic state, whose order, uneven filling of the orbitals or slight distortion can give a site a gradient or an asymmetry that the structure's symmetry forbids.", "The remaining notes are on the crystal's structure and ground state.", "A partly filled 5f shell has several states in r²SCAN, and a calculation can end in one that is up to 0.1 eV per atom above the lowest, with another gap and another ranking of the magnetic orders.", "The ground state's moments on neptunium are the spins alone, without the orbital moments that spin–orbit coupling brings. The real moments on neptunium, and their order, may be quite different, or they may vanish.", "r²SCAN puts the filled 5f levels of neptunium too high and the empty ones too low, so the real gap may be much wider than r²SCAN's.", "With spin–orbit coupling a gap in r²SCAN is usually too narrow, so it needn't be nearer the real one than the gap without.", "r²SCAN can choose the wrong magnetic order, or give one to a crystal that really has none."], "values": {"sites": {"Np": {"isomer_shift_mm_per_s": 14, "quadrupole_coupling_mm_per_s": null}}}, "structure": {"cell": {"a": 6.742, "b": 11.68, "c": 7.3, "beta": 108.2}, "sites": [["Na", "2a", 0, 0, 0], ["Na", "4g", 0, 0.3407, 0], ["Cr", "4h", 0, 0.1674, 0.5], ["Np", "2d", 0, 0.5, 0.5], ["Se", "4i", 0.2087, 0, 0.7154], ["Se", "8j", 0.2454, 0.1821, 0.2846]], "relaxed_in": "r²SCAN", "starting_structure": "a calculated one from the Alexandria database"}, "ground_state": {"method": "r²SCAN", "program": "dft", "energy_above_hull_meV_per_atom": 35, "magnetic_order": "ferromagnetic"}, "notes_on_the_results": {"notes": ["At Np the calculation gives a quadrupole coupling eQVzz of +6.41 mm/s, from Vzz = +3.27 at 57° to its shortest bond (to Se) and η = 0.30, with Vzz in 10²¹ V/m².", "No quadrupole coupling is given as a value, since the f shell may be partly filled, and this calculation can't be relied on for which of its orbitals are filled.", "No hyperfine field is given, since at Np it usually comes mostly from the 5f electrons' orbital moment, which needs spin–orbit coupling."]}, "run_times": {"this_property": ["r²SCAN single point with electric field gradients (12 atoms, 180 k-points, spin-polarised, 800 eV cutoff): 2.3 min on 16 vCPUs (Intel Xeon)."]}}